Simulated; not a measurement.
{"formula": "LaNiCuGa2", "space_group": "P4/nmm", "property": "orbital make-up of the electronic states", "method": {"name": "r²SCAN, with Löwdin's projections of the states", "program": "our DFT code", "known_error": "In our tests on 61 crystals, our DFT code and VASP agreed within 0.05 eV on a centre and 1 point on a share nine times in ten, but another choice of orbitals often changes a share by 10 to 60% of itself, and typically moves a centre by 0.1 eV, or by 0.3 for an early metal's d and 0.7 for a metal's p."}, "notes": ["Our DFT code projects the states on free atoms' orbitals, made orthogonal by Löwdin's method, and our own script averages over energy, so counts and shares are approximate.", "A shell's centre is the mean energy of the middle 80% of its filled states, over all its element's atoms, and its marks are the means around their 10% and 90% points. Its count includes its share of the bonds, so a formally empty shell has one too.", "Energies are from the Fermi level, and states are counted down to −12 eV, or −17 for La 5d, Ga 4s and Ga 4p. A shell may have gaps between its marks, so its centre is a mean and needn't be a level. Weight in a distant band can pull a mark far out, and the centre too.", "Densities of states are of both spins, and are converged to about 5%, except beside narrow peaks and in dips. Those at the Fermi level are averaged over about 0.1 eV, so beside a steep edge they take in its tail.", "The rest of the states lies in shells that aren't named, such as most elements' outer s, or in no orbital, as between the atoms. Most metals' empty p shells aren't projected on, so their neighbours' counts and shares take in part of that weight.", "The d shell of La is wide enough to take in part of the neighbours' states, so its weight in the filled states and at the Fermi level can be too high.", "The f shell of La is empty in the free atom, so its count is mixed in from other states, and its weight in the filled states and at the Fermi level depends much on the projection."], "structure": {"origin_choice": 2, "cell": {"a": 4.241, "c": 9.939}, "sites": [["La", "2c", 0.25, 0.25, 0.2422], ["Ni", "2a", 0.75, 0.25, 0], ["Cu", "2c", 0.25, 0.25, 0.6335], ["Ga", "2b", 0.75, 0.25, 0.5], ["Ga", "2c", 0.25, 0.25, 0.8867]], "relaxed_in": "r²SCAN", "starting_structure": "a calculated one from the Open Quantum Materials Database"}, "values": {"filled_shells": {"La 5d": {"electrons_per_atom": 2.2, "centre_eV": -2.52, "lower_mark_eV": -6.9, "upper_mark_eV": -0.3}, "La 4f": {"electrons_per_atom": 0.2, "centre_eV": -1.7, "lower_mark_eV": -4.4, "upper_mark_eV": -0.2}, "Ni 3d": {"electrons_per_atom": 8.9, "centre_eV": -1.86, "lower_mark_eV": -2.9, "upper_mark_eV": -0.9}, "Cu 3d": {"electrons_per_atom": 9.7, "centre_eV": -3.34, "lower_mark_eV": -3.9, "upper_mark_eV": -2.6}, "Ga 4s": {"electrons_per_atom": 1.2, "centre_eV": -6.46, "lower_mark_eV": -8.5, "upper_mark_eV": -2.1}, "Ga 4p": {"electrons_per_atom": 2.4, "centre_eV": -2.62, "lower_mark_eV": -6.5, "upper_mark_eV": -0.4}}, "states_at_the_fermi_level_per_eV_per_atom": 0.76, "mean_states_per_eV_per_atom_in_ranges_from_the_fermi_level": {"−1.5 to 0 eV": 0.74, "−0.3 to 0 eV": 0.71, "0 to 0.3 eV": 0.72, "0 to 1.5 eV": 0.47}, "shares_at_the_fermi_level_percent": {"Ga 4p": 36, "La 5d": 28, "Ni 3d": 20, "Cu 3d": 4, "Ga 4s": 3, "La 4f": 2, "the rest": 7}, "states_at_the_fermi_level_per_eV_per_atom_of_its_element": {"La 5d": 1.07, "La 4f": 0.087, "Ni 3d": 0.77, "Cu 3d": 0.14, "Ga 4s": 0.05, "Ga 4p": 0.68}}, "ground_state": {"method": "r²SCAN", "program": "our DFT code", "energy_above_hull_meV_per_atom": 25, "magnetic_order": "none"}, "notes_on_the_results": {"notes": ["Within 1.5 eV of the Fermi level the density of states, per eV and atom and averaged over about 0.1 eV, is highest (1.52) at the lower end of that range. Within 1.5 eV of the Fermi level it is lowest (0.28) at the upper end of that range."]}, "run_times": {"this_property": ["Our DFT code, r²SCAN single point with density of states (10 atoms, 324 k-points, 1,792-point k-mesh for the density of states): 18 s on 16 vCPUs (AMD EPYC)."]}}